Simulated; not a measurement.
{"formula": "YNiIn2", "space_group": "Cmcm", "property": "surface energy and work function", "of": {"face": "(1 0 0)", "termination": "YNiIn2, with YNiIn2 at 2.16 Å beneath it as cut"}, "method": {"name": "r²SCAN on a slab", "program": "dft", "known_error": "In our r²SCAN tests, work functions were 0.2 eV too low on average and up to 0.7 (37 faces of 16 crystals), and five elements' mean surface energies within 21% of measurement; compounds' are untested."}, "notes": ["The slab has no spin, so any moment that Ni would take up at the face is left out.", "The surface stress is rough: in our test on one face of a metal, it went from 0.8 to 1.9 N/m with the mesh and the thickness.", "The cut breaks 20.9 Y–In (3.18 to 3.42 Å), 10.5 Ni–In (2.70 Å), 5.2 In–In (3.17 Å) and 5.2 Y–Ni (3.16 Å) bonds per nm², for the two new faces together.", "The slab is bare and stoichiometric. A learned potential (PET-OMat) chose its cut and starting positions, from which r²SCAN relaxed it. A reconstruction may have been missed, and no other thickness was tried."], "values": {"surface_energy_J_per_m2": 1.35, "work_function_eV": 4.1, "tensile_surface_stress_averaged_over_directions_N_per_m": 1.7, "outer_atoms_move_out_from_slab_middle_A": {"Y": -0.12, "Ni": -0.13, "In": 0.14}}, "structure": {"cell": {"a": 4.311, "b": 10.467, "c": 7.3}, "sites": [["Y", "4c", 0, 0.0674, 0.25], ["Ni", "4c", 0, 0.7876, 0.25], ["In", "8f", 0, 0.3553, 0.0496]], "relaxed_in": "r²SCAN", "starting_structure": "a measured one from the Crystallography Open Database", "slab": {"atoms": 40, "thickness_A": 10.8, "surface_cell": {"a": 7.3, "b": 10.47, "gamma": 90.0}}}, "ground_state": {"method": "r²SCAN", "program": "dft", "energy_above_hull_meV_per_atom": 0, "magnetic_order": "none"}, "run_times": {"this_property": ["The learned potential PET-OMat, first guess at the structure, which DFT may not use (8 atoms): 11 s on 4 vCPUs (AMD EPYC).", "The learned potential PET-OMat, screening and relaxations of candidate slabs, 3 runs (at most 112 atoms): from 21 s (1 face) to 2.0 min (14 faces) on 16 vCPUs, summing to 2.8 min.", "r²SCAN relaxation in a fixed cell, 3 runs (cell with vacuum): from 14 s (16 atoms, 81 k-points, 5 steps) to 62 s (40 atoms, 20 k-points, 5 steps) on 16 vCPUs, summing to 2.0 min.", "r²SCAN single point, 6 runs: from 9 s (8 atoms, 1,521 k-points) to 95 s (40 atoms, 48 k-points, cell with vacuum) on 16 vCPUs, summing to 5.5 min.", "Together these used 2.8 vCPU-hours.", "These runs were for 3 cuts of its faces together."]}}